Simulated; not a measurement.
{"formula": "Cs2SeF6", "space_group": "P-3m1", "property": "spin–orbit splittings at the band edges", "method": {"name": "r²SCAN with spin–orbit coupling", "program": "dft", "known_error": "In our tests on 11 semiconductors with no atom heavier than tellurium, r²SCAN's split-off energies were typically 5% under the measured ones (in Carrier and Wei, arXiv:cond-mat/0403409), while its gaps are usually too narrow, and its spin splittings have had only one test against measurement (Sakano et al., arXiv:1205.3005)."}, "notes": ["The bands, and so the gap, were made self-consistent with spin–orbit coupling, with no atom moved.", "The crystal has an inversion, which with time reversal keeps every level twofold, so no band's spins are split.", "The remaining notes are on the crystal's structure and ground state.", "The gap of a halide in r²SCAN is typically 25 to 35% too narrow, by our tests."], "values": {"r²SCAN_gap_without_the_coupling_eV": 4.51, "r²SCAN_gap_with_the_coupling_eV": 4.46, "valence_top_at": "H", "conduction_bottom_at": "Γ", "valence_spin_splitting_meV": 0, "valence_spin_splitting_coefficient_α_eV_Å": 0, "conduction_spin_splitting_meV": 0, "conduction_spin_splitting_coefficient_α_eV_Å": 0}, "structure": {"cell": {"a": 6.271, "c": 5.029}, "sites": [["Cs", "2d", "1/3", "2/3", 0.298], ["Se", "1a", 0, 0, 0], ["F", "6i", 0.1497, 0.8503, 0.7854]], "relaxed_in": "r²SCAN", "starting_structure": "a calculated one from the Open Quantum Materials Database"}, "ground_state": {"method": "r²SCAN", "program": "dft", "energy_above_hull_meV_per_atom": 0, "magnetic_order": "none"}, "notes_on_the_results": {"notes": ["Without the coupling, neither edge is a threefold level that lies clear of the other bands, so no split-off energy is given."]}, "run_times": {"this_property": ["r²SCAN+SOC single point with band energies (9 atoms, 80 k-points, with a search for the band edges over many further k-points): 5 s on 16 vCPUs (AMD EPYC)."]}}